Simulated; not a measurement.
{"material": "amorphous SiO₂/largely crystalline HfO₂ with an oxide layer of 75% Gd and 25% Th", "family": "dipole layers between amorphous silica and largely crystalline hafnia", "design": {"dopant": "Gd", "codopant": "Th", "share": 25}, "added_cations_1e14_per_cm2": {"Gd": 5.44, "Th": 1.81}, "method": "Learned potentials made this structure. NEP89 quenched the two films, and PET-MAD relaxed them, and then, with every mass set to 25 u, melted the middle of the stack at 5000 K, held it at 3200 K for 4.5 ps, cooled it to 1400 K in 9 ps and then to 100 K, and relaxed it. r²SCAN in VASP at 420 eV (PAW, Γ point, dipole correction) then relaxed it for up to 12 steps, towards 0.12 eV/Å. Atoms tagged 0 stayed where the potentials put them, and those tagged 2 moved as one body. A threshold shift is the vacuum step of a blank, which is the same stack with a layer of HfO₂, less this stack's. The learned potential is poor for open 4f shells, so it melted Y in place of Gd, and only the DFT relaxation tells the two apart. There Gd is trivalent, with its 4f electrons held in the core, so their levels are left out of the gap. Our DFT code has no PAW file of Eu, Gd or Yb with 4f in the core, so VASP calculated these cells. The undoped ones are our DFT code's.", "check_against_measurements": "This method missed its check: for six elements, differences between mean shifts were 0.32 V off, where 0.25 was allowed and predicting no change gives 0.44. That supports a large change's direction, and not its size. The other quantities are unchecked. Measured with Gd alone, in other stacks: about −0.35 V from a cap of unknown dose, though +0.11 V without the gate's silicon overlayer (Caraveo-Frescas et al., Applied Physics Letters, 2012). No measured shift was compared for Th.", "limits": "There is no silicon channel, gate metal or fixed charge, and the layer was put at the interface by hand. The potentials have no explicit long-range electrostatics. PET-MAD's energies favour large dipoles more than r²SCAN's do, so it probably exaggerates differences between layers. The slab's free faces can set its gap. The melt's height is fixed by an assumed volume for each oxide, which the added thickness mostly repeats.", "note": "This is one small glass. Its step scatters from glass to glass by 0.6 to 1.2 V, depending on the layer, so only the mean of many is a prediction. A state's shares are of its weight inside VASP's PAW spheres, and another division would give other shares.", "zero_of_the_shifts": "The blank only adds HfO₂ to HfO₂, which should shift nothing, yet its vacuum step lies 0.26 ± 0.05 V from that of the stack with no layer, for an unknown cause. So the zero of these shifts is unsure by about that much, and those from the blank were mostly more negative than the measured ones.", "threshold_shift_of_all_cells_V": {"mean": -0.355, "standard_error": 0.073, "cells": 128, "mean_from_the_stack_with_no_layer": -0.09}, "r2SCAN": {"vacuum_step_hafnia_less_silica_eV": -0.835, "slab_gap_eV": 4.18, "highest_filled_state_shares": {"O": 0.79, "Si": 0.0, "Hf": 0.02, "Th": 0.14, "Gd": 0.06}, "lowest_empty_state_shares": {"O": 0.15, "Si": 0.0, "Hf": 0.85, "Th": 0.0, "Gd": 0.0}, "threshold_shift_V": -0.22, "largest_force_left_eV_per_angstrom": 0.437, "dopants": {"Gd": {"effective_coordination_number": 5.26, "oxygen_bond_angstrom": 2.268, "share_of_its_oxygens_on_Si": 0.35, "share_of_its_oxygens_on_Hf": 0.43}, "Th": {"effective_coordination_number": 5.51, "oxygen_bond_angstrom": 2.34, "share_of_its_oxygens_on_Si": 0.27, "share_of_its_oxygens_on_Hf": 0.36}}, "Si_O_Si_bridges": 46, "oxygens_on_one_Si": 5, "O_O_bonds": 0}, "structure_from_the_learned_potentials": {"cell_angstrom": [10.5, 10.5, 29.0], "elements": "O Si O O O Si Si Si Si O O Si O O Si O O Si O O O Si O O O O O Si Si Si O O O O O Si O Si O Si O O O Si Si O O O Si Si O O Si O Si O O O O O O Si O O Si O O O O O O Si Hf O O Hf O Hf O Hf O O Hf O Hf O O O O O Hf Hf Hf O O Hf O O O Hf O Hf O Hf O O O O Hf Hf Hf Hf O Hf O O O Hf O O O O O Hf O Hf O O O O Hf O O O O Hf O O O O O Hf O O Th O O O O Gd O O Th O Gd Gd O Gd Gd O O Gd O O O", "tags": "000101101000011110101101111000110100010111000001100111101000011001010111222211211122221111112221221122221111221112222112212122111112211121222211111111111111111111111", "positions_angstrom": [[9.705, 2.914, 5.083], [5.353, 4.503, 6.493], [2.316, 9.972, 5.607], [6.223, 3.581, 10.379], [0.91, 6.389, 7.423], [9.206, 7.528, 11.949], [4.34, 1.151, 13.256], [0.956, 6.766, 5.824], [1.715, 7.25, 11.453], [6.154, 0.969, 7.689], [7.594, 1.298, 5.521], [10.492, 2.656, 8.233], [0.578, 3.699, 7.137], [7.34, 8.839, 9.519], [4.859, 2.697, 10.704], [1.585, 7.302, 9.828], [2.139, 10.218, 10.053], [9.18, 1.547, 5.859], [5.369, 10.249, 9.963], [6.654, 5.392, 6.114], [9.222, 4.183, 12.158], [2.069, 10.116, 11.679], [1.204, 1.643, 8.611], [0.583, 10.422, 12.188], [9.068, 9.159, 12.096], [5.336, 1.87, 12.054], [5.866, 4.165, 16.566], [7.882, 5.614, 7.12], [3.874, 9.891, 6.144], [2.011, 6.292, 8.609], [0.263, 7.1, 12.168], [6.398, 6.242, 9.768], [5.508, 2.968, 5.976], [2.526, 5.89, 11.809], [10.183, 0.298, 5.51], [0.75, 9.684, 6.073], [4.953, 0.424, 5.441], [7.631, 7.285, 9.388], [9.308, 1.839, 7.458], [2.399, 4.518, 10.949], [10.031, 10.418, 9.821], [3.766, 3.738, 11.192], [0.666, 5.363, 5.001], [6.073, 1.426, 6.123], [3.725, 6.947, 6.306], [9.153, 5.271, 6.275], [5.13, 4.514, 8.114], [2.189, 4.86, 9.364], [10.157, 3.279, 11.217], [10.303, 4.247, 5.816], [4.221, 5.457, 5.849], [9.947, 3.346, 9.599], [0.938, 0.087, 9.033], [7.798, 0.454, 11.093], [6.327, 4.721, 9.206], [3.804, 10.355, 7.708], [9.648, 1.8, 11.725], [2.442, 7.147, 5.37], [4.506, 8.368, 6.069], [0.769, 9.697, 7.706], [0.193, 8.203, 5.607], [6.724, 9.752, 10.704], [6.358, 8.93, 12.018], [7.91, 7.113, 7.77], [4.909, 0.551, 8.658], [2.445, 8.561, 12.056], [7.689, 4.542, 8.341], [4.357, 1.92, 9.394], [3.37, 6.848, 7.903], [1.218, 3.582, 11.51], [8.818, 6.979, 10.46], [9.582, 0.126, 11.373], [0.876, 6.533, 23.561], [0.867, 2.53, 21.993], [0.875, 5.056, 22.177], [4.373, 1.279, 23.573], [9.698, 9.695, 16.446], [2.562, 10.336, 18.522], [2.625, 5.382, 23.993], [0.78, 2.178, 19.913], [2.97, 4.736, 16.617], [7.726, 8.952, 18.335], [6.123, 3.942, 22.467], [6.125, 0.13, 23.999], [0.872, 1.276, 23.572], [7.871, 10.309, 22.178], [3.921, 1.368, 18.124], [2.574, 1.134, 20.196], [2.674, 8.934, 20.244], [0.867, 3.468, 18.3], [6.192, 4.913, 18.685], [4.258, 2.346, 19.918], [7.874, 6.532, 23.563], [4.37, 7.779, 21.985], [0.873, 10.311, 22.171], [9.577, 4.602, 18.186], [2.622, 2.572, 23.947], [7.869, 2.532, 21.987], [4.314, 3.91, 18.655], [9.585, 10.093, 18.378], [6.126, 7.822, 23.941], [7.873, 1.28, 23.571], [4.374, 10.307, 22.184], [2.623, 3.94, 22.471], [10.372, 6.685, 15.373], [2.418, 10.219, 16.451], [9.548, 1.028, 20.196], [8.131, 6.038, 18.665], [6.123, 9.194, 22.469], [9.622, 9.196, 22.457], [6.247, 10.371, 18.354], [2.383, 4.821, 18.551], [6.06, 1.204, 19.841], [4.374, 6.526, 23.568], [2.617, 7.825, 23.938], [9.616, 2.576, 23.949], [7.869, 7.782, 21.978], [1.076, 7.588, 19.847], [2.826, 6.447, 19.73], [9.624, 5.387, 23.991], [4.373, 5.056, 22.178], [5.062, 10.362, 13.891], [9.624, 7.827, 23.928], [4.501, 7.665, 19.699], [4.37, 2.528, 21.988], [2.622, 9.193, 22.463], [6.075, 6.408, 20.175], [2.497, 3.674, 20.342], [0.542, 6.003, 18.689], [4.461, 9.198, 18.21], [7.721, 7.638, 19.86], [9.625, 0.132, 23.989], [6.124, 5.38, 23.991], [9.656, 8.568, 20.141], [7.749, 3.506, 18.306], [7.914, 2.228, 19.89], [2.619, 0.13, 23.992], [6.103, 8.963, 20.305], [7.873, 5.059, 22.176], [0.876, 7.781, 21.974], [6.12, 2.573, 23.942], [9.622, 3.944, 22.472], [6.183, 3.676, 20.364], [5.923, 0.63, 16.544], [0.938, 8.427, 15.801], [9.296, 4.094, 16.289], [5.947, 8.003, 15.297], [4.021, 2.217, 14.391], [8.339, 7.026, 13.212], [7.58, 2.582, 16.088], [9.574, 3.659, 20.214], [3.095, 7.668, 15.616], [7.23, 9.281, 14.018], [8.082, 0.995, 18.121], [9.157, 5.208, 14.275], [7.6, 2.444, 12.608], [7.492, 3.763, 14.258], [4.108, 2.822, 16.47], [4.643, 6.183, 15.911], [1.042, 8.717, 18.215], [3.086, 0.653, 12.36], [4.339, 9.52, 15.814], [7.786, 0.971, 14.178], [0.769, 0.788, 18.392], [4.989, 6.514, 17.974]]}, "structure_after_r2SCAN": {"cell_angstrom": [10.5, 10.5, 29.0], "elements": "O Si O O O Si Si Si Si O O Si O O Si O O Si O O O Si O O O O O Si Si Si O O O O O Si O Si O Si O O O Si Si O O O Si Si O O Si O Si O O O O O O Si O O Si O O O O O O Si Hf O O Hf O Hf O Hf O O Hf O Hf O O O O O Hf Hf Hf O O Hf O O O Hf O Hf O Hf O O O O Hf Hf Hf Hf O Hf O O O Hf O O O O O Hf O Hf O O O O Hf O O O O Hf O O O O O Hf O O Th O O O O Gd O O Th O Gd Gd O Gd Gd O O Gd O O O", "tags": "000101101000011110101101111000110100010111000001100111101000011001010111222211211122221111112221221122221111221112222112212122111112211121222211111111111111111111111", "positions_angstrom": [[9.705, 2.914, 5.083], [5.353, 4.503, 6.493], [2.316, 9.972, 5.607], [6.171, 3.559, 10.332], [0.91, 6.389, 7.423], [9.164, 7.623, 11.975], [4.259, 1.033, 12.986], [0.956, 6.766, 5.824], [1.711, 7.292, 11.46], [6.154, 0.969, 7.689], [7.594, 1.298, 5.521], [10.492, 2.656, 8.233], [0.578, 3.699, 7.137], [7.271, 8.842, 9.441], [4.768, 2.709, 10.592], [1.571, 7.297, 9.836], [2.124, 10.14, 9.968], [9.18, 1.547, 5.859], [5.329, 10.258, 9.976], [6.654, 5.392, 6.114], [9.11, 4.169, 12.072], [2.013, 10.131, 11.584], [1.204, 1.643, 8.611], [0.534, 10.383, 12.094], [9.017, 9.227, 12.075], [5.239, 1.765, 11.834], [5.016, 3.855, 16.167], [7.882, 5.614, 7.12], [3.874, 9.891, 6.144], [2.011, 6.292, 8.609], [0.257, 7.233, 12.199], [6.4, 6.236, 9.774], [5.508, 2.968, 5.976], [2.482, 5.905, 11.824], [10.183, 0.298, 5.51], [0.75, 9.684, 6.073], [4.953, 0.424, 5.441], [7.612, 7.302, 9.386], [9.308, 1.839, 7.458], [2.348, 4.535, 10.951], [9.999, 10.439, 9.761], [3.724, 3.758, 11.162], [0.666, 5.363, 5.001], [6.073, 1.426, 6.123], [3.725, 6.947, 6.306], [9.153, 5.271, 6.275], [5.13, 4.514, 8.114], [2.158, 4.861, 9.363], [10.117, 3.269, 11.209], [10.303, 4.247, 5.816], [4.221, 5.457, 5.849], [9.938, 3.347, 9.589], [0.916, 0.09, 9.009], [7.781, 0.448, 10.932], [6.325, 4.726, 9.199], [3.804, 10.355, 7.708], [9.632, 1.783, 11.703], [2.442, 7.147, 5.37], [4.506, 8.368, 6.069], [0.769, 9.697, 7.706], [0.193, 8.203, 5.607], [6.701, 9.72, 10.683], [6.443, 8.839, 11.97], [7.91, 7.113, 7.77], [4.909, 0.551, 8.658], [2.477, 8.61, 12.028], [7.689, 4.542, 8.341], [4.288, 1.942, 9.279], [3.37, 6.848, 7.903], [1.164, 3.614, 11.531], [8.773, 7.02, 10.506], [9.52, 0.126, 11.309], [0.058, 6.079, 22.981], [0.05, 2.076, 21.413], [0.058, 4.602, 21.597], [3.556, 0.825, 22.993], [8.761, 9.272, 15.845], [1.779, 9.906, 17.927], [1.808, 4.928, 23.413], [-0.015, 1.75, 19.332], [2.103, 4.44, 16.157], [6.947, 8.509, 17.803], [5.306, 3.488, 21.887], [5.308, -0.324, 23.419], [0.055, 0.822, 22.993], [7.054, 9.855, 21.599], [3.295, 0.879, 17.529], [1.791, 0.73, 19.537], [1.853, 8.548, 19.679], [0.088, 3.07, 17.769], [5.373, 4.516, 18.187], [3.489, 1.898, 19.359], [7.057, 6.078, 22.984], [3.553, 7.325, 21.405], [0.056, 9.857, 21.591], [8.784, 4.218, 17.741], [1.805, 2.118, 23.367], [7.052, 2.078, 21.407], [3.465, 3.49, 18.147], [8.77, 9.704, 17.84], [5.309, 7.368, 23.361], [7.056, 0.826, 22.991], [3.557, 9.853, 21.604], [1.806, 3.486, 21.891], [9.775, 6.126, 15.694], [1.626, 9.783, 15.877], [8.762, 0.599, 19.608], [7.298, 5.621, 18.135], [5.306, 8.74, 21.889], [8.805, 8.742, 21.877], [5.433, 9.866, 17.869], [1.544, 4.457, 18.099], [5.26, 0.765, 19.321], [3.557, 6.072, 22.988], [1.8, 7.371, 23.358], [8.799, 2.122, 23.369], [7.052, 7.328, 21.398], [0.248, 7.227, 19.296], [2.008, 6.089, 19.191], [8.807, 4.933, 23.411], [3.556, 4.602, 21.598], [4.672, 10.068, 13.433], [8.807, 7.373, 23.348], [3.68, 7.243, 19.148], [3.553, 2.074, 21.408], [1.805, 8.739, 21.883], [5.261, 6.0, 19.654], [1.684, 3.241, 19.808], [-0.304, 5.54, 18.443], [3.625, 8.756, 17.668], [6.915, 7.202, 19.308], [8.808, -0.322, 23.409], [5.307, 4.926, 23.412], [8.84, 8.194, 19.598], [6.934, 3.12, 17.821], [7.096, 1.787, 19.333], [1.802, -0.324, 23.412], [5.301, 8.538, 19.722], [7.056, 4.605, 21.596], [0.059, 7.327, 21.394], [5.303, 2.119, 23.362], [8.804, 3.49, 21.892], [5.341, 3.233, 19.81], [5.431, -0.26, 15.926], [0.162, 7.99, 15.264], [8.555, 3.588, 15.894], [5.266, 7.579, 14.844], [4.095, 2.06, 14.18], [8.428, 7.13, 13.322], [6.697, 2.36, 15.562], [8.77, 3.21, 19.668], [2.302, 7.231, 14.991], [6.844, 9.191, 14.205], [7.237, 0.559, 17.63], [8.629, 5.0, 14.166], [7.444, 2.397, 12.287], [6.822, 3.78, 13.834], [3.169, 2.555, 16.032], [3.969, 5.815, 15.336], [0.204, 8.329, 17.636], [2.883, 0.848, 12.152], [3.596, 9.078, 15.147], [7.237, 0.938, 13.91], [-0.034, 0.369, 17.798], [4.176, 6.122, 17.474]]}, "run_times": ["melt and quench of 2 cells with the learned potential PET-MAD, 64 runs (165 atoms): 2,091 to 6,829 s each on 4 vCPUs (AMD EPYC, Intel Xeon).", "r²SCAN relaxation in VASP, 128 runs (165 atoms): 1,042 to 4,880 s each on 16 vCPUs (AMD EPYC, Intel Xeon).", "HSE06 single point in VASP, 4 runs (165 atoms): 1,781 to 2,546 s each on 16 vCPUs (AMD EPYC)."]}